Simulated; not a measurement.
{"formula": "ZrMo2O8", "space_group": "C2/c", "property": "Seebeck coefficient against doping and temperature", "of": {"carriers": "electrons"}, "method": {"name": "Boltzmann equation at a constant relaxation time, on HSE06's bands with spin–orbit coupling, as our own script fitted them to its levels and r²SCAN's", "program": "The DFT code and BoltzTraP2 26.3.1"}, "notes": ["BoltzTraP2 interpolated the bands from 165 k-points that symmetry leaves distinct, and misses further points near the edges by about 2 meV.", "Each mass is that of one parabolic band with as many electrons and the same conductivity or Seebeck coefficient.", "The values without an axis are for grains of all orientations side by side. In so low a symmetry the axes are the conductivity's principal ones, which are found anew at each doping and temperature.", "While one sign of carrier conducts, the coefficient depends on how the relaxation time changes with energy, and not on its length. The second set of values has scattering in proportion to the density of states, which in doped crystals missed measurements by more, nearly always falling short, and sometimes had the wrong sign.", "Doping only moves the Fermi level in the static crystal's bands, which is crude at 10²¹ per cm³. Phonon drag and polarons are left out, and whether the crystal can be so doped or so heated isn't calculated.", "The remaining notes are on the crystal's structure and ground state.", "In a wide-gap oxide of Ti, V, Nb, Ta, Mo or W, the gap in r²SCAN is typically 0 to 15% below the measured edge of absorption, by our tests."], "caution": "Some of these results are doubtful; see the notes after them.", "structure": {"cell": {"a": 11.479, "b": 7.92, "c": 7.48, "beta": 122.27}, "sites": [["Zr", "4e", 0, 0.0198, 0.25], ["Mo", "8f", 0.2171, 0.2782, 0.7584], ["O", "8f", 0.0938, 0.1135, 0.5805], ["O", "8f", 0.1323, 0.4619, 0.6656], ["O", "8f", 0.1465, 0.2035, 0.2871], ["O", "8f", 0.1537, 0.1645, 0.9384]], "relaxed_in": "r²SCAN", "starting_structure": "a measured one from the Crystallography Open Database"}, "values": {"net_doping_per_cm3": [1e+18, 1e+19, 1e+20, 1e+21], "seebeck_coefficient_microvolt_per_K": {"300 K": [-571, -375, -191, -69], "600 K": [-683, -485, -292, -128], "900 K": [-749, -551, -355, -173]}, "seebeck_coefficient_with_scattering_by_density_of_states_microvolt_per_K": {"300 K": [-502, -306, -126, -10], "600 K": [-600, -402, -209, -44], "900 K": [-664, -466, -270, -89]}, "seebeck_coefficient_by_axis_microvolt_per_K": {"best conducting": {"300 K": [-571, -374, -191, -69], "600 K": [-681, -484, -290, -125], "900 K": [-744, -546, -350, -167]}, "second": {"300 K": [-578, -381, -197, -72], "600 K": [-692, -494, -301, -136], "900 K": [-760, -562, -366, -184]}, "third": {"300 K": [-566, -369, -185, -64], "600 K": [-676, -478, -285, -125], "900 K": [-746, -548, -352, -174]}}, "conductivity_over_relaxation_time_1e18_per_ohm_m_s": {"300 K": [0.016, 0.16, 1.5, 11], "600 K": [0.012, 0.12, 1.2, 9.1], "900 K": [0.0087, 0.087, 0.85, 7.0]}, "conductivity_over_relaxation_time_by_axis_1e18_per_ohm_m_s": {"best conducting": {"300 K": [0.025, 0.25, 2.4, 18], "600 K": [0.019, 0.19, 1.8, 14], "900 K": [0.013, 0.13, 1.3, 11]}, "second": {"300 K": [0.012, 0.12, 1.2, 9.2], "600 K": [0.0095, 0.095, 0.93, 7.4], "900 K": [0.0071, 0.071, 0.7, 6.0]}, "third": {"300 K": [0.011, 0.11, 1.0, 6.9], "600 K": [0.0078, 0.078, 0.75, 5.5], "900 K": [0.0054, 0.054, 0.53, 4.3]}}, "fermi_level_above_the_conduction_band_bottom_eV": {"300 K": [-0.11, -0.04, 0.03, 0.15], "600 K": [-0.28, -0.16, -0.04, 0.12], "900 K": [-0.49, -0.31, -0.13, 0.07]}, "conductivity_mass_in_electron_masses": {"300 K": [1.8, 1.8, 1.8, 2.5], "600 K": [2.3, 2.3, 2.4, 3.1], "900 K": [3.2, 3.3, 3.3, 4.0]}, "seebeck_mass_in_electron_masses": {"300 K": [1.8, 1.8, 1.9, 2.4], "600 K": [2.2, 2.2, 2.2, 2.4], "900 K": [2.4, 2.4, 2.4, 2.5]}, "highest_power_factor_over_relaxation_time_1e10_W_per_m_K2_s": {"300 K": 6.4, "600 K": 15, "900 K": 21}, "doping_at_that_power_factor_per_cm3": {"300 K": 4e+20, "600 K": 6e+20, "900 K": 1e+21}, "seebeck_coefficient_at_that_power_factor_microvolt_per_K": {"300 K": -112, "600 K": -156, "900 K": -173}, "gap_of_these_bands_eV": 4.35}, "ground_state": {"method": "r²SCAN", "program": "dft", "energy_above_hull_meV_per_atom": 0, "magnetic_order": "none"}, "notes_on_the_results": {"notes": ["The bands are r²SCAN's, corrected by a fit to HSE06's own levels at 37 k-points. Near the edges the fit misses a point that is left out of it by about 6 meV, on average.", "The bands have a gap of 4.35 eV, against a gap of 3.32 eV in r²SCAN with spin–orbit coupling.", "Within 0.3 eV of their bottom, the conduction bands have minima at Γ (one valley), at the zone-boundary point k = (1, 0, 0) (one valley, 0.22 eV higher) and at a point near k = (0.02, 0.02, 0.3) (2 valleys, 0.24 eV higher). Here k is in the reciprocal axes of the conventional cell. Valleys with a barrier of under 15 meV between them count as one.", "The highest power factor is sought among the dopings of 10¹⁷ to 10²¹ per cm³ that give the coefficient the carriers' own sign, and leave the Fermi level within 0.5 eV of the gap. At 900 K it is still rising at one of those limits."], "on_the_method": {"known_error": "In our only tests with gaps over 1 eV in r²SCAN, on three oxides and TiCoSb, whose gaps reach 2.2 eV, it fell short of all 14 measured coefficients, typically by a third."}}, "run_times": {"this_property": ["r²SCAN+SOC single point with band energies, 5 runs (22 atoms, 36 k-points): from 15 s (bands at 7 k-points) to 53 s (bands at 76 k-points) on 16 vCPUs (AMD EPYC), summing to 2.8 min.", "Gaussian-process model of a hybrid's correction to the bands, 3 runs: 1 to 2 s each on 4 vCPUs (AMD EPYC), summing to 4 s.", "HSE06+SOC single point with band energies, 3 runs (22 atoms, 16 k-points, light settings): from 2.0 min (bands at 9 k-points) to 2.2 min (bands at 12 k-points) on 32 vCPUs (AMD EPYC), summing to 6.5 min.", "BoltzTraP2, band interpolation and Boltzmann transport (22 atoms, 20 bands, 165 irreducible k-points): 4 s on 4 vCPUs (AMD EPYC).", "BoltzTraP2, band interpolation and search for valleys (22 atoms, 20 bands, 165 irreducible k-points): 2 s on 4 vCPUs (AMD EPYC).", "Together these used 4.2 vCPU-hours."]}}